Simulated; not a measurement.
{"formula": "GeSi", "space_group": "P-3m1", "property": "band gap under pressure", "method": {"name": "r²SCAN, from cells of slightly less and more volume with the shape and atoms relaxed, at 0 K", "program": "dft", "known_error": "In our tests of r²SCAN on nine mostly stiff crystals without moments, the gap's dE/d ln V was on average 1.0 eV from the measured one and its dE/dP 7 meV per GPa, though a soft crystal's error per GPa can be many times that."}, "caution": "Some of these results are doubtful; see the notes after them.", "values": {"gap_slope_with_pressure_meV_per_GPa": null, "gap_slope_with_log_volume_eV": null, "least_direct_gap_slope_with_log_volume_eV": -3.2, "hydrostatic_bulk_modulus_GPa": 84.5}, "structure": {"cell": {"a": 3.908, "c": 6.463}, "sites": [["Ge", "2d", "1/3", "2/3", 0.0677], ["Si", "2d", "1/3", "2/3", 0.4413]], "relaxed_in": "r²SCAN", "starting_structure": "a calculated one from the Alexandria database"}, "ground_state": {"method": "r²SCAN", "program": "dft", "energy_above_hull_meV_per_atom": 27, "band_gap_eV": 0.4, "magnetic_order": "none"}, "notes_on_the_results": {"notes": ["With 2% less and more volume (steps of 0.02 in ln V), and the shape and atoms relaxed, the pressure changes by +1.77 and −1.61 GPa, which is a bulk modulus of 84.5 GPa. Each 1% of volume changes a by 0.34% and c by 0.32%.", "The r²SCAN gap changes by −15 meV when squeezed and by −48 meV when stretched. Those make no single slope, as the bottom of the conduction bands moves to another k-point when stretched. The squeezed side alone gives a dE/d ln V of 0.76 eV and the stretched side −2.39, and neither counts as a result.", "The least direct gap changes by +63 meV when squeezed and by −65 meV when stretched, so its dE/d ln V is −3.20 eV and its dE/dP is 37.9 meV per GPa.", "The remaining notes are on the crystal's structure and ground state.", "Another structure of this formula, one from the Materials Project in space group P2_1, lies 19 meV per atom below the crystal.", "In r²SCAN, a gap as narrow as this crystal's is often half the real one, or less."]}, "run_times": {"this_property": ["r²SCAN relaxation in a fixed cell, 5 runs (4 atoms, 450 k-points): from 7 s (2 steps) to 10 s (4 steps) on 4 vCPUs (AMD EPYC), summing to 44 s.", "r²SCAN single point with band energies, 3 runs (4 atoms): from 5 s (320 k-points, bands at 40 k-points) to 6 s (288 k-points, bands at 52 k-points) on 4 vCPUs (AMD EPYC), summing to 17 s.", "Together these used 4.1 vCPU-minutes."]}}